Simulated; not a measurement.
{"formula": "CaNi2(VO)2(PO4)4", "space_group": "Pmc2_1", "property": "orbital make-up of the electronic states", "method": {"name": "r²SCAN+U (U = 2.4 eV on Ni and 1 eV on V), with Löwdin's projections of the states", "program": "our DFT code", "known_error": "In our tests on eleven compounds of Cr to Ni, VASP's U, which acts on other orbitals than our DFT code's, gave the d states 1 to 9 points more of the valence edge, in one made the lowest empty state another band's, and moved the d states' centre up by up to 0.4 eV and the anion's p down by up to 0.6 in the five where those were compared, while another choice of orbitals often changes a share by 10 to 60% of itself."}, "notes": ["Our DFT code projects the states on free atoms' orbitals, made orthogonal by Löwdin's method, and our own script averages over energy, so counts and shares are approximate.", "A shell's centre is the mean energy of the middle 80% of its filled states, over all its element's atoms, and its marks are the means around their 10% and 90% points. Its count includes its share of the bonds, so a formally empty shell has one too.", "What a shell has below the lowest energy that is counted, as in the 2s bands of N, O and F, is left out, so its count can be short.", "Energies are from the valence-band top, and states are counted down to −12 eV. A shell may have gaps between its marks, so its centre is a mean and needn't be a level. Weight in a distant band can pull a mark far out, and the centre too.", "The U lowers the filled states of the shell that it acts on and raises the empty ones, so these figures depend on its size.", "The shares of the highest filled and the lowest empty state are means over any states that are degenerate with them. Those within 0.3 eV can differ, since a flatter band nearby can outweigh that state.", "The rest of the states lies in shells that aren't named, such as most elements' outer s, or in no orbital, as between the atoms. Most metals' empty p shells aren't projected on, so their neighbours' counts and shares take in part of that weight.", "The empty d shell of Ca is projected on for the shares, and not for the counts.", "The d shell of Ca is wide enough to take in part of the neighbours' states, so its weight in the filled states can be too high.", "The remaining notes are on the crystal's structure and ground state.", "In our tests on oxides of divalent Mn or Ni, the gap in r²SCAN with a U was mostly too narrow, by up to 1.8 eV.", "r²SCAN+U can choose the wrong magnetic order, or give one to a crystal that really has none."], "caution": "The crystal's structure or ground state is in some doubt; see the notes after the results.", "structure": {"cell": {"a": 6.307, "b": 7.772, "c": 13.703}, "sites": [["Ca", "2a", 0, 0.0893, 0.0037], ["Ni", "4c", 0.2532, 0.2577, 0.2197], ["V", "2a", 0, 0.4089, 0.6015], ["V", "2b", 0.5, 0.0895, 0.8324], ["P", "2a", 0, 0.0912, 0.7718], ["P", "2a", 0, 0.3299, 0.4122], ["P", "2b", 0.5, 0.1783, 0.0163], ["P", "2b", 0.5, 0.4, 0.661], ["O", "2a", 0, 0.077, 0.2133], ["O", "2a", 0, 0.2001, 0.4993], ["O", "2a", 0, 0.245, 0.7045], ["O", "2a", 0, 0.4104, 0.1662], ["O", "2a", 0, 0.4988, 0.9792], ["O", "2b", 0.5, 0.0004, 0.4587], ["O", "2b", 0.5, 0.0899, 0.2668], ["O", "2b", 0.5, 0.2481, 0.7344], ["O", "2b", 0.5, 0.2976, 0.9282], ["O", "2b", 0.5, 0.4257, 0.2117], ["O", "4c", 0.1894, 0.0983, 0.8435], ["O", "4c", 0.2014, 0.3229, 0.3541], ["O", "4c", 0.3002, 0.186, 0.0786], ["O", "4c", 0.3005, 0.3823, 0.5985]], "relaxed_in": "r²SCAN+U (U = 2.4 eV on Ni and 1 eV on V)", "starting_structure": "a calculated one from the Materials Project"}, "values": {"filled_shells": {"Ni 3d": {"electrons_per_atom": 8.2, "centre_eV": -2.81, "lower_mark_eV": -5.5, "upper_mark_eV": -1.1}, "V 3d": {"electrons_per_atom": 2.8, "centre_eV": -4.54, "lower_mark_eV": -7.3, "upper_mark_eV": -2.0}, "P 3p": {"electrons_per_atom": 1.0, "centre_eV": -5.67, "lower_mark_eV": -7.1, "upper_mark_eV": -2.7}, "O 2p": {"electrons_per_atom": 5.0, "centre_eV": -3.55, "lower_mark_eV": -6.9, "upper_mark_eV": -1.1}}, "shares_within_0.3_eV_of_the_valence_band_top_percent": {"O 2p": 84, "Ni 3d": 12, "V 3d": 2, "the rest": 1}, "shares_within_0.3_eV_of_the_conduction_band_bottom_percent": {"V 3d": 75, "O 2p": 20, "P 3p": 1, "the rest": 2}, "shares_of_the_highest_filled_state_percent": {"O 2p": 83, "Ni 3d": 13, "V 3d": 2, "Ca 3d": 1, "the rest": 1}, "shares_of_the_lowest_empty_state_percent": {"V 3d": 76, "O 2p": 20, "P 3p": 2, "the rest": 2}, "other_spins_edge_below_the_valence_band_top_eV": 0.16, "other_spins_edge_above_the_conduction_band_bottom_eV": 0.12, "top_and_bottom_have_opposite_spins": false}, "ground_state": {"method": "r²SCAN+U", "program": "our DFT code", "energy_above_hull_meV_per_atom": 46, "magnetic_order": "ferromagnetic", "kind_of_order_is_decided_in_this_method": false}, "notes_on_the_results": {"notes": ["The remaining notes are on the crystal's structure and ground state.", "The magnetic order is undecided, since the lowest states are too close to rank with confidence.", "The gap depends on the order: in r²SCAN+U and on the same k-points, another state, with opposed spins and no net moment, has a gap that is 0.05 eV wider."]}, "run_times": {"this_property": ["Our DFT code, r²SCAN+U single point with density of states, 2 runs (54 atoms, 48 k-points, 252-point k-mesh for the density of states, spin-polarised): 16 to 17 min each on 16 vCPUs (AMD EPYC).", "Of these, the runs added for the analysis of the shells (methods run: r²SCAN+U) used 4.1 vCPU-hours.", "Of these, the runs added for the analysis of the band edges (methods run: r²SCAN+U) used 4.6 vCPU-hours.", "A calculation may also rest on runs that weren't added for it."]}}